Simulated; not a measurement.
{"property": "adsorption energy", "adsorbate": "AsH3", "adsorbate_name": "arsine", "adsorbate_formula": "H3As", "surface": "bare rutile TiO₂(110)", "series": ["Adsorption of the hydrides of Ge, As, Se and Br on bare rutile TiO₂(110), changing the element", "Adsorption of AsH3 on rutile TiO₂(110), changing how the surface is ended"], "definition": "The energy of the slab with one adsorbate, less those of the relaxed clean slab and the free adsorbate, so that a negative one means binding. It has no zero-point, thermal or spin–orbit term.", "method": "Plane-wave PAW DFT, with a dipole correction and Gaussian smearing of 0.01 eV, extrapolated to none. r²SCAN+rVV10 relaxed the slabs at a cutoff of 570 eV with a shifted 2×2 mesh. rev-vdW-DF2, RPBE-D3, HSE06-D3 and ωB97M-V are self-consistent single points on those structures, at 510 eV (570 for ωB97M-V). D3 is the dftd3 library's, with zero damping for RPBE and Becke–Johnson damping for HSE06. The free adsorbate is in a box, at Γ. The DFT code's cutoffs are the middle of a smooth edge, and its single points have its search for lower electronic states. The slab's runs have no spin, and that with the adsorbate was tested for a magnetic state.", "slab": "The slab was cut from the bulk crystal, with 3 trilayers, of which the lowest is held. Its back has split water, which stands in for the crystal below. Its cell has 78 O, 12 H and 36 Ti, and one adsorbate on one side, which is 0.87 per nm².", "search": "The learned potential PET-MAD with D3 proposed poses from 80 starts and 48 further moves. DFT took a few steps in 10 trials, and went on to relax 4. The search was for the whole molecule, and didn't look for its reactions, whose products may lie much lower. Starts were put in contact, so a barrier may lie between the gas and a structure here.", "known_errors": "Against 25 measured energies of small molecules on bare MgO, TiO₂ and ZnO, r²SCAN+rVV10 passed our check. It missed them by 0.12 eV on average (20% of their mean), always binding too strongly, and changes between like cases by 0.08 eV (23%). The other methods' errors in the energies were 9% in rev-vdW-DF2, 17% in RPBE-D3, 24% in HSE06-D3 and 19% in ωB97M-V. None of those adsorbates had As, so this case counts as unchecked. In 76 adsorptions of molecules on silicon and, less often, its oxide and nitride, mostly weak ones, the mean differences from our values corrected to CCSD(T) were 8% (0.05 eV) for r²SCAN+rVV10, 10% for rev-vdW-DF2, 12% for ωB97M-V, 15% for RPBE-D3 and 17% for HSE06-D3. In 70 random cases, two searches that were at least as thorough as this one differed by over 0.05 eV in five (by up to 1.2 eV, or about 50%), and in a sixth only one of them found a minimum with the molecule whole. So a lower structure is missed in a few per cent or more. In 25 cases, 1.3 to 2 times the area moved the energy by 0.02 eV on average (1%), and 0.19 at most. In 27 cases on nine crystalline faces, a slab half as thick again moved it by 0.01 eV on average (1%) and 0.08 at most, but on rutile TiO₂(110) the thickness moved it by up to 0.3 eV (12%).", "notes": ["Binding on this face swings with the number of layers. On the bare slab, split water is bound about 0.1 eV (8%) more strongly than the mean for six and seven layers, and NH₃ within 2% of it. The slab's highest filled level lies in its lower half, about 0.3 eV inside the upper half's gap."], "adsorption_energy_eV": {"r²SCAN+rVV10": -0.68, "rev-vdW-DF2": -0.58, "RPBE-D3": -0.63, "HSE06-D3": -0.86, "ωB97M-V": -0.7}, "agreement": "The 5 functionals agree on the sign. They span 0.28 eV, or 41% of r²SCAN+rVV10's value.", "log10_of_the_desorption_rate_per_s": {"about": "Only an estimate, which takes the binding energy for the barrier. Its prefactor of 1e15 per second is assumed, and could be off by two or three powers of ten. Each 0.1 eV of error in the energy is about another, and r²SCAN+rVV10 mostly binds too strongly, so the true rate is probably higher, and may lie outside the range. A reaction may come first.", "150 °C": {"r²SCAN+rVV10": 7, "range_over_the_functionals": [5, 8]}, "300 °C": {"r²SCAN+rVV10": 9, "range_over_the_functionals": [7, 10]}}, "in_r²SCAN+rVV10": {"geometry": {"about": "A bond here is a distance within 0.4 Å of the sum of two covalent radii, or 0.3 Å with H.", "binding": "Its As is bonded to 1 Ti of the surface.", "bonds_to_the_surface": {"adsorbate As (which had bonds to 3 H) to surface Ti (which had bonds to 5 O)": {"ang": [2.83], "bond_index_ICOBI": [0.31]}}, "height_of_its_lowest_As_over_the_outermost_O_ang": 1.48, "its_most_changed_bonds_free_and_adsorbed_ang": {"As–H": [[1.516, 1.503], [1.516, 1.503], [1.516, 1.503]]}, "angles_free_and_adsorbed_deg": {"at its bonded As": [[91.4, 91.4, 91.5], [96.6, 97.4, 97.4]]}, "largest_move_in_the_slab_but_for_H_ang": {"Ti": 0.09}, "shortest_distance_to_its_periodic_images_ang": 8.96}, "parts_of_the_energy_eV": {"straining_the_slab": 0.12, "straining_the_adsorbate": 0.06, "joining_the_two_in_those_shapes": -0.86}, "rVV10's_term_within_the_whole_eV": -0.22, "bader_charges_e": {"net_on_the_adsorbate's_atoms": 0.12, "at_its_closest_bonds_before_and_after": {"adsorbate As (which had bonds to 3 H)": [0.75, 0.74], "surface Ti (which had bonds to 5 O)": [2.33, 2.31]}}, "dipole_of_the_free_adsorbate_debye": 0.24, "shift_of_the_vacuum_level_on_adsorption_eV": -0.6, "vibrations": {"about": "Harmonic and unscaled. The slab is fixed but for atoms bonded to the adsorbate (unless 6.5 or more times as heavy as their partner), so some modes are partly the slab's. The zero-point change is with all of it fixed. The adsorbed list has only modes with over 12% of their kinetic energy on the adsorbate, so it may lack the As–Ti stretching against the surface, in which mostly the slab's lighter atom moves. Modes against the surface are rough, and those under 100 cm⁻¹ aren't listed.", "free_per_cm": [2204, 2204, 2187, 1021, 1020, 929], "adsorbed_per_cm": [2267, 2265, 2240, 1007, 1006, 891, 303, 269, 252], "change_of_zero_point_energy_on_adsorption_eV": 0.06}, "structure": {"about": "In Å, from the slab's nearest atom, with z along the outward normal.", "cell_ang": [[10.972, 0.0, 0.0], [3.312, 10.46, 0.0], [0.0, 0.0, 27.0]], "adsorbate": ["As 0.09 -0.13 2.83", "H -0.40 -1.39 3.51", "H 1.42 -0.06 3.53", "H -0.64 0.85 3.70"], "nearest_atoms_of_the_slab": ["Ti 0.00 0.00 0.00", "O -1.90 2.60 1.35", "O -0.49 -1.88 0.18", "O 1.94 -0.10 0.18", "O -1.93 0.10 0.22", "O 0.48 1.87 0.22", "O 1.88 -2.57 1.35", "O -0.47 -4.35 1.35", "O 4.28 -0.86 1.35", "Ti 0.73 -3.49 0.28"]}}, "orbital_levels_from_the_vacuum_eV": {"about": "A thin slab's edges differ from a thick crystal's, and may be those of either face. An empty level within 1.2 eV of the vacuum is left out.", "r²SCAN+rVV10": {"clean_slab_over_the_whole_zone": {"highest_filled": -7.53, "lowest_empty": -5.3}, "free_adsorbate": {"highest_filled": -7.06}, "clean_slab_on_the_mesh": {"highest_filled": -7.59, "lowest_empty": -5.22}, "with_the_adsorbate_on_the_mesh": {"highest_filled": -7.0, "lowest_empty": -4.62, "shares_of_those_on_the_adsorbate": [0.0, 0.0]}}, "HSE06": {"clean_slab_over_the_whole_zone": {"highest_filled": -8.26, "lowest_empty": -4.88}, "free_adsorbate": {"highest_filled": -7.54}, "clean_slab_on_the_mesh": {"highest_filled": -8.33, "lowest_empty": -4.82}, "with_the_adsorbate_on_the_mesh": {"highest_filled": -7.73, "lowest_empty": -4.21, "shares_of_those_on_the_adsorbate": [0.0, 0.0]}}}, "runs_below": "They are those on the slab with its adsorbate, and any that ran out of memory. The references' had like inputs, and are left out with their warnings. The first steps were stopped after six on purpose, which the DFT code can call a failure.", "run_times": ["search for poses with the learned potential PET-MAD-S 1.6.0 and D3 (130 atoms): 1,485 s on 16 vCPUs (AMD EPYC).", "r²SCAN+rVV10 first steps from several poses in the DFT code, 3 runs (130 atoms): 358 to 1,720 s each on 8 vCPUs (AMD EPYC, Intel Xeon).", "r²SCAN+rVV10 relaxation, 4 runs (130 atoms): 190 to 648 s each on 8 vCPUs (AMD EPYC, Intel Xeon).", "r²SCAN+rVV10 forces at displaced structures, for vibrations, in the DFT code (130 atoms): 2,599 s on 8 vCPUs (AMD EPYC).", "r²SCAN+rVV10 single point (130 atoms): 1,080 s on 16 vCPUs (Intel Xeon).", "rev-vdW-DF2 and RPBE single points (130 atoms): 216 s on 8 vCPUs (Intel Xeon).", "run in the DFT code that needed more memory, 2 runs: 783 to 2,494 s each on 8 vCPUs (AMD EPYC, Intel Xeon).", "HSE06 single point (130 atoms): 1,419 s on 16 vCPUs (Intel Xeon).", "ωB97M-V single point (130 atoms): 5,297 s on 16 vCPUs (Intel Xeon)."]}